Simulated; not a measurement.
{"formula": "WS2", "space_group": "P6_3/mmc", "property": "a dopant's or impurity's charge states, levels and formation energy", "of": {"defect": "interstitial C"}, "series": ["Guests between the atoms in WS2 (P6_3/mmc)", "C between the atoms in different crystals"], "results": {"r²SCAN+rVV10": {"method": {"name": "r²SCAN+rVV10 supercell at one k-point, searched from several starting structures in PBEsol, corrected for its size, and set against HSE06's band edges, with the energies of the states that are stable or nearly so from a larger supercell of 114 atoms at four k-points", "program": "VASP 6.6.1 for the supercells and the alignment of the band edges, and our DFT code for the host's permittivities, gap in HSE06 and competing phases, with our own scripts for the search, the relaxations and the size correction", "known_error": "As it's run here, against 10 measured levels of interstitials (all in Si or Ge), this method was 0.08 eV off on average, or 7% of the gap (18% at worst), where guessing mid-gap is 27% off. Any that it didn't find in the gap (2) count as at its edge. That passed our mark. The tests of the method as it's run here weren't blind: the calculation, and our rules for which values count, were refined after results on those cases had been seen, though nothing was fitted to them. Formation energies were checked only for 8 interstitial 3d metals in Si, and were 0.43 eV (16%) from measured ones on average, and mostly too low.", "formation_energies": "They are VASP's, all raised by 0.01 eV, which is our DFT code's difference from it on single points at a charge of −1, each with its own elements. That is because VASP's PAW files here are lighter."}, "values": {"host_band_gap_in_HSE06_eV": 1.58, "stable_charges": [0, -1, -2], "transition_levels": [{"charges": "0/-1", "above_valence_band_eV": 0.62, "below_conduction_band_eV": 0.96}, {"charges": "-1/-2", "above_valence_band_eV": 1.2, "below_conduction_band_eV": 0.38}], "formation_energy_with_fermi_level_at_valence_band_top_eV": {"+1": 4.19, "0": 3.77, "-1": 4.39, "-2": 5.6}, "formation_energy_with_fermi_level_in_mid_gap_eV": 3.6, "growth_for_these_energies": {"favours_the_defect": "most", "chemical_potentials_from_elements_at_0_K_eV": {"C": 0.0}, "in_equilibrium_with": ["elemental C"]}, "unpaired_electrons": {"0": null, "-1": 1, "-2": 0}}, "bader_charges": {"method": "Bader's partition of r²SCAN+rVV10's density in our DFT code, on VASP's structures and spins, in units of e. They are usually much smaller than formal charges.", "by_the_cell's_charge": {"0": {"guest": -1.13, "nearest_neighbours": [{"element": "S", "count": 1, "mean_charge": 0.17, "in_the_perfect_crystal": -0.73}]}, "−1": {"guest": -1.14, "nearest_neighbours": [{"element": "S", "count": 1, "mean_charge": 0.08, "in_the_perfect_crystal": -0.73}]}, "−2": {"guest": -1.13, "nearest_neighbours": [{"element": "S", "count": 1, "mean_charge": -0.15, "in_the_perfect_crystal": -0.73}]}}}, "second_code": {"method": "Our DFT code repeated the stable states in r²SCAN+rVV10 as single points on VASP's structures and spins, with its own PAW files and its own energies of the elements. It then searched each for a lower electronic state, with the spin free and the atoms held. The structures, the band edges, any change in a larger supercell and any hydrogen-like estimate are taken from the first calculation, so those aren't checked.", "levels_above_valence_band": {"(0/−1)": {"VASP_eV": 0.62, "dft_eV": 0.61, "difference_as_percent_of_the_gap": -0.8}, "(−1/−2)": {"VASP_eV": 1.2, "dft_eV": 1.18, "difference_as_percent_of_the_gap": -1.8}}, "formation_energy_from_the_elements_in_mid_gap": {"VASP_eV": 3.59, "dft_eV": 3.6, "difference_as_percent": 0.4}, "search_by_charge": {"0": "It found no state more than 0.05 eV lower.", "−1": "It found no state more than 0.05 eV lower.", "−2": "It found no state more than 0.05 eV lower."}}, "g0w0": {"method": "Our DFT code ran G₀W₀ from r²SCAN, without spin–orbit coupling, on the host's own cell, with a k-mesh of 5×5×2, and on the defect's closed shells, with the supercell's 54 sites and one k-point. A closed shell's quasiparticle gives the level with the atoms held, and our own code corrects that for the cell's size, taking its charge as a point. It also adds the change that treating the layers as dielectric slabs makes to r²SCAN+rVV10's level in that cell. VASP's energy of the relaxation that follows is added where an electron leaves, and subtracted where one arrives. A level that takes several electrons at once is the mean of its steps. These levels weren't converged in the cell's size or checked against measurements, and a d or f level can depend strongly on the functional from which G₀W₀ starts.", "host's_gap_eV": 1.58, "levels": {"(0/−1)": {"r²SCAN+rVV10's_level_as_percent_of_HSE06's_gap": 39, "G₀W₀'s_level_above_its_valence_band_eV": 0.66, "as_percent_of_its_gap": 42, "steps": [{"from_charge": 0, "to_charge": -1, "G₀W₀'s_level_with_the_atoms_held_eV": 1.21, "r²SCAN+rVV10's_relaxation_energy_eV": 0.51, "change_in_a_larger_supercell_eV": -0.04}]}, "(−1/−2)": {"r²SCAN+rVV10's_level_as_percent_of_HSE06's_gap": 76, "G₀W₀'s_level_above_its_valence_band_eV": 1.37, "as_percent_of_its_gap": 87, "steps": [{"from_charge": -2, "to_charge": -1, "G₀W₀'s_level_with_the_atoms_held_eV": 1.4, "r²SCAN+rVV10's_relaxation_energy_eV": 0.09, "change_in_a_larger_supercell_eV": -0.12}]}}}}, "HSE06": {"method": {"name": "HSE06 supercell at one k-point, with the atoms relaxed from where r²SCAN+rVV10 left them after a search in PBEsol, and corrected for its size, with r²SCAN+rVV10's changes of energy in a larger supercell of 114 atoms at four k-points", "program": "Our DFT code, after the semilocal runs in VASP 6.6.1, with our own scripts for the search, the relaxations and the size correction", "known_error": "As it's run here, against 9 measured levels of interstitials (all in Si or Ge), this method was 0.13 eV off on average, or 12% of the gap (28% at worst), where guessing mid-gap is 26% off. Any that it didn't find in the gap (2) count as at its edge. That missed our pass mark, since it lacked over a fifth of the levels. It gave no value for 1 more. The tests of the method as it's run here weren't blind: the calculation, and our rules for which values count, were refined after results on those cases had been seen, though nothing was fitted to them."}, "values": {"host_band_gap_eV": 1.59, "stable_charges": [0, -1, -2], "transition_levels": [{"charges": "0/-1", "above_valence_band_eV": 0.63, "below_conduction_band_eV": 0.96}, {"charges": "-1/-2", "above_valence_band_eV": 1.21, "below_conduction_band_eV": 0.38}], "capture_of_a_carrier": {"check_of_the_relaxation_energy": {"method": "r²SCAN+rVV10 in VASP, on its own structures, corrected for each cell's size", "in_the_first_supercell_at_one_k_point_eV": 0.51, "in_114_atoms_with_four_k_points_eV": 0.53}, "charge_before": 0, "captures": "electron", "zero_phonon_line_eV": 0.96, "relaxation_energy_eV": 0.5, "mean_phonon_energy_meV": 28, "huang_rhys_factor": 17.8, "classical_barrier_to_nonradiative_capture_eV": 0.11, "emission_peak_if_radiative_eV": 0.46, "emission_width_at_300_K_eV": 0.4}}}, "DD-RSH-CAM": {"method": {"name": "DD-RSH-CAM supercell at one k-point, with the atoms relaxed from where r²SCAN+rVV10 left them after a search in PBEsol, and corrected for its size, with r²SCAN+rVV10's changes of energy in a larger supercell of 114 atoms at four k-points", "program": "Our DFT code, after the semilocal runs in VASP 6.6.1, with our own scripts for the search, the relaxations and the size correction", "known_error": "As it's run here, against 9 measured levels of interstitials (all in Si or Ge), this method was 0.23 eV off on average, or 20% of the gap (54% at worst), and mostly too high, where guessing mid-gap is 26% off. Any that it didn't find in the gap (2) count as at its edge. That missed our pass mark, since it lacked over a fifth of the levels. It gave no value for 1 more. The tests of the method as it's run here weren't blind: the calculation, and our rules for which values count, were refined after results on those cases had been seen, though nothing was fitted to them."}, "values": {"host_band_gap_eV": 1.62, "stable_charges": [0, -1, -2], "transition_levels": [{"charges": "0/-1", "above_valence_band_eV": 0.67, "below_conduction_band_eV": 0.95}, {"charges": "-1/-2", "above_valence_band_eV": 1.22, "below_conduction_band_eV": 0.4}], "capture_of_a_carrier": {"check_of_the_relaxation_energy": {"method": "r²SCAN+rVV10 in VASP, on its own structures, corrected for each cell's size", "in_the_first_supercell_at_one_k_point_eV": 0.51, "in_114_atoms_with_four_k_points_eV": 0.53}, "charge_before": 0, "captures": "electron", "zero_phonon_line_eV": 0.95, "relaxation_energy_eV": 0.49, "mean_phonon_energy_meV": 28, "huang_rhys_factor": 17.8, "classical_barrier_to_nonradiative_capture_eV": 0.11, "emission_peak_if_radiative_eV": 0.46, "emission_width_at_300_K_eV": 0.39}}}}, "formation_energy_from_the_elements_in_mid_gap": {"about": "The guest comes from its element at 0 K, and any atom that it replaces returns to its own, so no compound limits their chemical potentials. The Fermi level is in the middle of HSE06's gap, and each method has its own lowest charge there. The elements have r²SCAN's structures and magnetic orders in each method, but for weak moments and moves worth under 0.05 eV, and any change that r²SCAN found in a larger supercell is added in each. Unless it's noted otherwise, the r²SCAN and rev-vdW-DF2 values are VASP's, shifted by our DFT code's difference from it on single points in r²SCAN. The HSE06 value comes from the same code and supercells as its levels, with no dispersion forces. The rev-vdW-DF2 value comes from single points in VASP on r²SCAN's structures and spins, at each charge within 0.5 eV of the lowest in r²SCAN. HSE06's and rev-vdW-DF2's formation energies haven't been checked against measurements.", "r²SCAN+rVV10": {"program": "VASP, shifted towards our DFT code", "charge": -1, "energy_eV": 3.6}, "HSE06": {"program": "our DFT code", "charge": -1, "energy_eV": 3.81, "by_charge_with_fermi_level_at_valence_band_top_eV": {"0": 3.98, "−1": 4.61, "−2": 5.81}}, "rev-vdW-DF2": {"program": "VASP, shifted towards our DFT code", "charge": -1, "energy_eV": 3.43}, "agreement": {"on_the_sign": "they agree", "spread_eV": 0.38, "spread_as_percent_of_the_mean_size": 11}}, "explaining_quantities": {"about": "These are for the first supercell, and the charges that came out stable, except those whose energy is only an estimate. Each functional relaxes from the last one's structure, and stops once it's predicted to gain under 8 meV more (16 in r²SCAN, after its first step), so distances may be a few hundredths of an Å off its own minimum, or still the last one's. One k-point can split bonds that should be equal, by as much as 6% for a soft centre in a narrow gap, and so a splitting of that size doesn't show a real distortion. A guest's move off its site may be false too. Orbitals are Kohn–Sham ones at the supercell's one k-point, which misses the band edges, and count from that functional's own valence-band top with no correction for the cell's charge, so they aren't transition levels. The nearest atoms needn't all be bonded.", "host_band_edges_on_r²SCAN+rVV10's_structure_with_the_mean_potentials_aligned": {"r²SCAN+rVV10": {"valence_band_top_eV": 0.0, "conduction_band_bottom_eV": 1.15}, "HSE06": {"valence_band_top_eV": -0.25, "conduction_band_bottom_eV": 1.33}}, "host_static_permittivity_in_r²SCAN_principal_values": [5.4, 13.3, 13.3], "r²SCAN+rVV10": {"moments_and_shares": "within VASP's atomic spheres", "by_charge": {"0": {"is_settled": false, "nearest_atoms_Å": {"S": [1.65], "W": [2.07, 2.07, 2.22]}, "largest_move_of_a_host_atom_Å": 1.0, "the_cell's_moment_μB": 0, "highest_filled_orbital": {"eV": -0.28, "percent_on_the_guest": 5}, "lowest_empty_orbital": {"eV": 0.78, "percent_on_the_guest": 6}}, "-1": {"nearest_atoms_Å": {"S": [1.67], "W": [2.11, 2.12, 2.16]}, "largest_move_of_a_host_atom_Å": 1.02, "the_cell's_moment_μB": 1, "moment_on_the_guest_μB": 0.02, "highest_filled_orbital": {"eV": 0.25, "percent_on_the_guest": 4}, "lowest_empty_orbital": {"eV": 0.88, "percent_on_the_guest": 3}}, "-2": {"nearest_atoms_Å": {"S": [1.69], "W": [2.12, 2.13, 2.13]}, "largest_move_of_a_host_atom_Å": 1.03, "the_cell's_moment_μB": 0, "highest_filled_orbital": {"eV": 0.66, "percent_on_the_guest": 3}, "lowest_empty_orbital": {"eV": 1.58, "percent_on_the_guest": 0}}}}, "HSE06": {"moments_and_shares": "Hirshfeld's and Voronoi's, in our DFT code", "by_charge": {"0": {"nearest_atoms_Å": {"S": [1.64], "W": [2.07, 2.07, 2.22]}, "largest_move_of_a_host_atom_Å": 1.0, "the_cell's_moment_μB": 0, "highest_filled_orbital": {"eV": -0.41, "percent_on_the_guest": 1}, "lowest_empty_orbital": {"eV": 1.22, "percent_on_the_guest": 8}}, "-1": {"nearest_atoms_Å": {"S": [1.66], "W": [2.11, 2.11, 2.16]}, "largest_move_of_a_host_atom_Å": 1.01, "the_cell's_moment_μB": 1, "moment_on_the_guest_μB": 0.06, "highest_filled_orbital": {"eV": 0.16, "percent_on_the_guest": 8}, "lowest_empty_orbital": {"eV": 1.36, "percent_on_the_guest": 6}}, "-2": {"nearest_atoms_Å": {"S": [1.68], "W": [2.12, 2.13, 2.13]}, "largest_move_of_a_host_atom_Å": 1.03, "the_cell's_moment_μB": 0, "highest_filled_orbital": {"eV": 0.68, "percent_on_the_guest": 6}, "lowest_empty_orbital": {"eV": 2.02, "percent_on_the_guest": 0}}}}, "DD-RSH-CAM": {"moments_and_shares": "Hirshfeld's and Voronoi's, in our DFT code", "by_charge": {"0": {"nearest_atoms_Å": {"S": [1.64], "W": [2.07, 2.07, 2.22]}, "largest_move_of_a_host_atom_Å": 1.01, "the_cell's_moment_μB": 0, "highest_filled_orbital": {"eV": -0.38, "percent_on_the_guest": 6}, "lowest_empty_orbital": {"eV": 1.28, "percent_on_the_guest": 8}}, "-1": {"no_atom_moved_in_this_functional": true, "nearest_atoms_Å": {"S": [1.66], "W": [2.11, 2.12, 2.16]}, "largest_move_of_a_host_atom_Å": 1.02, "the_cell's_moment_μB": 1, "moment_on_the_guest_μB": 0.06, "highest_filled_orbital": {"eV": 0.22, "percent_on_the_guest": 8}, "lowest_empty_orbital": {"eV": 1.37, "percent_on_the_guest": 6}}, "-2": {"nearest_atoms_Å": {"S": [1.68], "W": [2.12, 2.13, 2.13]}, "largest_move_of_a_host_atom_Å": 1.04, "the_cell's_moment_μB": 0, "highest_filled_orbital": {"eV": 0.68, "percent_on_the_guest": 6}, "lowest_empty_orbital": {"eV": 2.08, "percent_on_the_guest": 0}}}}}, "structure": {"host": {"relaxed_in": "r²SCAN+rVV10", "relaxed_by": "our DFT code", "cell": {"a": 3.17, "c": 12.494}, "sites": [["W", "2c", "1/3", "2/3", 0.25], ["S", "4f", "1/3", "2/3", 0.6249]], "starting_structure": "a measured one from the Crystallography Open Database"}, "defect_in_r²SCAN+rVV10": {"supercell_vectors_Å": [[9.511, 0.0, 0.0], [4.756, 8.237, 0.0], [0.0, 0.0, 12.494]], "the_16_nearest_atoms_from_the_guest_by_charge_Å": {"0, not settled": [["S", 0.0, -0.84, -1.42], ["W", -1.58, 0.71, 1.14], ["W", 1.58, 0.7, 1.14], ["W", 0.0, -2.01, 0.95], ["S", 0.0, -0.26, 2.68], ["S", 1.57, 2.48, -0.48], ["S", -1.56, 2.48, -0.49], ["S", -3.12, -0.21, -0.49], ["S", 3.14, -0.21, -0.49], ["S", 1.64, -3.03, -0.52], ["S", -1.64, -3.04, -0.52], ["W", 0.0, 3.43, 1.07], ["W", 3.18, -2.06, 1.04], ["W", -3.18, -2.06, 1.04], ["S", 1.59, 2.55, 2.66], ["S", -1.59, 2.56, 2.66]], "-1": [["S", 0.0, -0.26, -1.65], ["W", 1.56, 0.85, 1.14], ["W", -1.57, 0.85, 1.13], ["W", -0.01, -1.85, 1.12], ["S", 0.0, -0.05, 2.73], ["S", 1.57, 2.65, -0.48], ["S", -1.57, 2.65, -0.48], ["S", 3.13, -0.04, -0.48], ["S", -3.13, -0.04, -0.48], ["S", 1.56, -2.77, -0.48], ["S", -1.57, -2.78, -0.48], ["W", -0.01, 3.61, 1.06], ["W", 3.16, -1.88, 1.06], ["W", -3.17, -1.88, 1.06], ["S", -1.59, 2.72, 2.64], ["S", 1.59, 2.72, 2.64]], "-2": [["S", 0.02, 0.01, -1.69], ["W", -1.55, -0.9, 1.13], ["W", 1.56, -0.9, 1.14], ["W", 0.0, 1.8, 1.14], ["S", 0.0, 0.0, 2.74], ["S", 1.55, 2.7, -0.48], ["S", -1.55, 2.71, -0.48], ["S", 3.12, -0.01, -0.48], ["S", 1.57, -2.69, -0.48], ["S", -3.12, -0.02, -0.48], ["S", -1.57, -2.7, -0.48], ["W", -3.16, 1.83, 1.06], ["W", 0.0, -3.65, 1.06], ["W", 3.17, 1.83, 1.06], ["S", -1.61, 2.75, 2.64], ["S", 1.61, 2.75, 2.64]]}}}, "notes": {"on all the methods": ["Charges from +4 to −2 were calculated, in a supercell of 54 atoms whose images lie 9.5 Å apart. There, at one mean-value k-point, away from Γ, VASP relaxed 93 defect structures with PBEsol, and then, with r²SCAN+rVV10, the best at each charge that the defect held. A relaxation stops, often at its first step in the second functional, once it is predicted to gain under 4 meV more in the first or 8 meV in the second (16 after its first step), and that gain is counted. One that runs out of steps may have up to 50 meV left. The size correction (after Kumagai and Oba) uses a static permittivity of 5.4 to 13.3 by axis. That correction takes the crystal as uniform, and served for the search's comparisons of sites, structures and spins in PBEsol and r²SCAN+rVV10, and for relaxation energies. For the formation energies and levels it was then replaced, in each functional and supercell, by a like correction for a Gaussian charge in a stack of dielectric slabs, one for each layer, with 0.8 Å of vacuum between them and the same overall permittivities. That includes a dipole across the nearest gap between layers, whose size was matched to the far atoms' potentials. None of the tests against measurements used the slabs. Of the structures in PBEsol, 48 began from random places, at charges of +1, 0, −1 and −2, and two of these came to no usable end. Where PBEsol left other forms near the best there, the lowest few were relaxed in r²SCAN+rVV10 too. Last, two in PBEsol began from the best structure of a nearby charge. That stage found no clearly lower state that is counted.", "Only its likeliest places and some random ones were calculated, so a lower one may have been missed.", "A guest that takes a host atom's site, and leaves that atom between the others, can count as this defect too, but the search often misses such forms. The values aren't compared with those of the two as separate defects, which may cost less.", "Only the nearest neighbours are listed, so longer bonds may be left out.", "Every value leaves out spin–orbit coupling, which in r²SCAN+rVV10 narrows the host's gap by 0.05 eV (4%).", "The host was relaxed with its symmetry kept. On a coarser k-mesh that both codes took, VASP's gap with the supercell's PAW files differs from our DFT code's in HSE06 by +0.033 eV (+2.1%), and in DD-RSH-CAM by +0.042 eV (+2.6%). The conduction-band bottom is set by our DFT code's gap, so depths below it from VASP's cells would change by as much against VASP's own.", "DD-RSH-CAM's share of exact exchange comes from the electronic permittivity in r²SCAN, and wasn't made self-consistent. Fitted to the screening in the random-phase approximation on r²SCAN's bands, its inverse range is 1.40 Å⁻¹.", "The search can still miss a lower structure. In 91 settled defects of a random sample, twelve further random starting structures at each charge that they held lowered the least energy at some Fermi level by over 0.1 eV in 11, in r²SCAN's first supercell. The median of those falls was 0.4 eV (17% of the gap), and the largest 1.9 eV. Counting unstable charges too, 27 of 424 states fell by over 0.1 eV. This record's values include no such further random structures.", "To scale any error here, 0.1 eV is 6.3% of this crystal's gap in HSE06. The tests and other runs of ours that the methods' notes cite mostly used earlier builds of the programs."], "on r²SCAN+rVV10": ["Aligned by the mean electrostatic potential, HSE06's valence-band top lies 0.25 eV below r²SCAN+rVV10's, and its conduction-band bottom 0.19 eV above r²SCAN+rVV10's, whose gap is 1.15 eV with the supercell's settings. Unless it is said below, a deep level stays put while those edges move, so its depth changes by that edge's shift.", "With r²SCAN+rVV10, VASP also relaxed the states that are stable or nearly so in a larger supercell, of 114 atoms whose images lie 13.8 Å apart, and corrected them likewise. That changed their energies by 0.00 eV at 0, −0.04 eV at −1 and −0.16 eV at −2. In that cell they and the perfect crystal were last relaxed with four k-points in place of one, which by itself changed their energies by up to 0.01 eV. The results include those changes, while the structures and the relaxation that follows a capture are the first cell's. Any other charge takes the change of the nearest one that was repeated. Counting from the valence-band top, the first cell alone gave (0/−1) at 0.66 eV; (−1/−2) at 1.32 eV. A still larger cell might move (−1/−2) by up to as much again, either way.", "No positive state was found to be stable in the gap (though the crossing (+1/0) lies only 0.43 eV inside the valence band).", "At a charge of 0, it has 1 S at 1.65 Å, and one S atom has moved 1.0 Å away from it. At a charge of −1, with one unpaired electron and 70% of the atoms' spin on one S and one W, it has 1 S at 1.67 Å, and one S atom has moved 1.0 Å away from it. At a charge of −2, it has 1 S at 1.69 Å, and one S atom has moved 1.0 Å away from it.", "At a charge of 0 the defect can capture an electron from the conduction-band bottom, which frees 0.96 eV. The atoms then move, by 4.2 amu^½ Å in mass-weighted distance, and give 0.51 eV to phonons, so the emission peaks at 0.45 eV. By the forces that set off that motion, the phonons' mean energy is 24 meV, and so the Huang–Rhys factor is 21. That makes the band 0.26 eV wide at half its height in the cold, and 0.39 eV at 300 K. The two states' parabolas cross 0.10 eV up, which is the classical barrier to capture without light. Any error in HSE06's gap passes into these energies. Stiff modes rule the phonons' mean energy, so the Huang–Rhys factor is a lower bound. In our tests of an earlier version of this method in GaN, emission peaks were 0.15 to 0.9 eV too low, or 4 to 26% of its gap.", "Each layer's mean position in its plane was held, since in a supercell one defect can make whole layers slide, as it couldn't in a large crystal. The spin isn't settled, since in the first supercell, with two unpaired electrons the charge of 0 lies only about 0.10 eV higher than with none.", "With the Fermi level at the valence-band top, the formation energy is 4.81 eV at a charge of +2. By these runs that charge is never stable, and in a larger cell the defect may not keep it.", "At a charge of +1, where it isn't stable, the last carriers may be the band's own, which only so small a cell holds near the defect.", "The chemical potentials rest on energies at 0 K in r²SCAN+rVV10, by our DFT code, of the elements, the host and any competing phases, each relaxed within its symmetry and searched for lower magnetic states in small cells. Those phases were picked from lists of known and predicted crystals by earlier calculations and learned potentials' estimates, so one may have been missed. Unmeasured cells that seem to be only the host with a little of the guest weren't counted."], "on HSE06": ["Our DFT code then relaxed the perfect cell and six of the defect's structures in HSE06, on the same lattice but without dispersion forces. The perfect cell's atoms moved by up to 0.01 Å, which gained 0.04 eV, and the defect's structures were given the same moves beforehand. The valence-band top and the gap of 1.59 eV are HSE06's by our DFT code for the crystal's own cell, whose atoms were relaxed likewise, but on a k-mesh and with its symmetry kept. That widened the gap by 0.01 eV.", "At each structure's end our DFT code searched for a lower electronic state, with the net spin free. The atoms were held in that search, so it can miss a state that is lower only once they have moved. For the states that count it found none more than 0.03 eV lower.", "With r²SCAN+rVV10, VASP also relaxed the states that are stable or nearly so in a larger supercell, of 114 atoms whose images lie 13.8 Å apart, and corrected them likewise. That changed their energies by 0.00 eV at 0, −0.04 eV at −1 and −0.16 eV at −2. In that cell they and the perfect crystal were last relaxed with four k-points in place of one, which by itself changed their energies by up to 0.01 eV. HSE06 wasn't run in that cell, and its energies at those charges are given the same changes. A still larger cell might move a level by up to as much again, either way. Any other charge takes the change of the nearest one that was repeated.", "As the Fermi level rises through the gap, the defect's charge goes from 0 to −1, then −2. (0/−1) lies 0.63 eV above the valence-band top and 0.96 eV below the conduction-band bottom. (−1/−2) lies 1.21 eV above the valence-band top and 0.38 eV below the conduction-band bottom. No positive state was found to be stable in the gap (though the crossing (+1/0) lies only 0.39 eV inside the valence band).", "Counting from the valence-band top, the study from r²SCAN+rVV10's energies, in HSE06's gap of 1.58 eV on r²SCAN's structure, has (0/−1) at 0.62 eV; (−1/−2) at 1.20 eV.", "At a charge of 0, it has 1 S at 1.64 Å, and one S atom has moved 1.0 Å away from it. At a charge of −1, with one unpaired electron and 50% of the atoms' spin on one S, it has 1 S at 1.66 Å, and one S atom has moved 1.0 Å away from it. At a charge of −2, it has 1 S at 1.68 Å, and one S atom has moved 1.0 Å away from it.", "The defect's own relaxation in HSE06 gained 0.02 eV at +2, 0.01 eV at +1, 0.01 eV at 0, 0.01 eV at −1 and 0.01 eV at −2.", "At a charge of 0 the defect can capture an electron from the conduction-band bottom, which frees 0.96 eV. The atoms then move, by 4.2 amu^½ Å in mass-weighted distance, and give 0.50 eV to phonons, so the emission peaks at 0.46 eV. By the forces that set off that motion, the phonons' mean energy is 28 meV, and so the Huang–Rhys factor is 18. That makes the band 0.28 eV wide at half its height in the cold, and 0.40 eV at 300 K. The two states' parabolas cross 0.11 eV up, which is the classical barrier to capture without light. Any error in HSE06's gap passes into these energies. Stiff modes rule the phonons' mean energy, so the Huang–Rhys factor is a lower bound. This hybrid's light, as it's calculated here, wasn't checked against measurement.", "Each layer's mean position in its plane was held, since in a supercell one defect can make whole layers slide, as it couldn't in a large crystal.", "The search can miss holes that are trapped on separate anions, and the hybrid was given a further start for them only where its notes say so, on one choice of atoms. So a state with several holes may lie lower than any here, by some tenths of an eV or more, which would move or add levels on the valence band's side."], "on DD-RSH-CAM": ["Our DFT code then relaxed the perfect cell and six of the defect's structures in DD-RSH-CAM, on the same lattice but without dispersion forces. The perfect cell's atoms moved by up to 0.01 Å, which gained 0.03 eV, and the defect's structures were given the same moves beforehand. The valence-band top and the gap of 1.62 eV are DD-RSH-CAM's by our DFT code for the crystal's own cell, whose atoms were relaxed likewise, but on a k-mesh and with its symmetry kept. That widened the gap by 0.01 eV. DD-RSH-CAM's share of exact exchange falls from 100% at short range to 9% at long range, which is the inverse of the crystal's electronic permittivity, and is half way between at 0.3 Å. Where a band edge is made of d levels whose shell isn't full, DD-RSH-CAM's gap can be far too wide: by 1 to 3 eV in the monoxides from MnO to NiO (Liu et al., 2020, J. Phys.: Condens. Matter 32, 015502). In our tests it is 0.7 eV too wide in TiO₂, whose shell is empty, and in LiCoO₂, whose cobalt has no moment, it is 6.5 eV where HSE06 gives 4.2.", "At each structure's end our DFT code searched for a lower electronic state, with the net spin free. The atoms were held in that search, so it can miss a state that is lower only once they have moved. For the states that count it found none more than 0.03 eV lower.", "With r²SCAN+rVV10, VASP also relaxed the states that are stable or nearly so in a larger supercell, of 114 atoms whose images lie 13.8 Å apart, and corrected them likewise. That changed their energies by 0.00 eV at 0, −0.04 eV at −1 and −0.16 eV at −2. In that cell they and the perfect crystal were last relaxed with four k-points in place of one, which by itself changed their energies by up to 0.01 eV. DD-RSH-CAM wasn't run in that cell, and its energies at those charges are given the same changes. A still larger cell might move a level by up to as much again, either way. Any other charge takes the change of the nearest one that was repeated.", "As the Fermi level rises through the gap, the defect's charge goes from 0 to −1, then −2. (0/−1) lies 0.67 eV above the valence-band top and 0.95 eV below the conduction-band bottom. (−1/−2) lies 1.22 eV above the valence-band top and 0.40 eV below the conduction-band bottom. No positive state was found to be stable in the gap (though the crossing (+1/0) lies only 0.30 eV inside the valence band).", "Counting from the valence-band top, the study from r²SCAN+rVV10's energies, in HSE06's gap of 1.6 eV, has (0/−1) at 0.62 eV; (−1/−2) at 1.20 eV. That puts (0/−1) 0.96 eV and (−1/−2) 0.38 eV below HSE06's conduction-band bottom.", "At a charge of 0, it has 1 S at 1.64 Å, and one S atom has moved 1.0 Å away from it. At a charge of −1, with one unpaired electron and 69% of the atoms' spin on one S and one W, it has 1 S at 1.66 Å, and one S atom has moved 1.0 Å away from it. At a charge of −2, it has 1 S at 1.68 Å, and one S atom has moved 1.0 Å away from it.", "The defect's own relaxation in DD-RSH-CAM gained 0.02 eV at +2, 0.01 eV at +1, 0.00 eV at 0, 0.00 eV at −1 and 0.00 eV at −2.", "At a charge of 0 the defect can capture an electron from the conduction-band bottom, which frees 0.95 eV. The atoms then move, by 4.3 amu^½ Å in mass-weighted distance, and give 0.49 eV to phonons, so the emission peaks at 0.46 eV. By the forces that set off that motion, the phonons' mean energy is 28 meV, and so the Huang–Rhys factor is 18. That makes the band 0.27 eV wide at half its height in the cold, and 0.39 eV at 300 K. The two states' parabolas cross 0.11 eV up, which is the classical barrier to capture without light. Any error in DD-RSH-CAM's gap passes into these energies. Stiff modes rule the phonons' mean energy, so the Huang–Rhys factor is a lower bound. This hybrid's light, as it's calculated here, wasn't checked against measurement.", "Each layer's mean position in its plane was held, since in a supercell one defect can make whole layers slide, as it couldn't in a large crystal.", "The search can miss holes that are trapped on separate anions, and the hybrid was given a further start for them only where its notes say so, on one choice of atoms. So a state with several holes may lie lower than any here, by some tenths of an eV or more, which would move or add levels on the valence band's side."]}, "run_times": ["HSE06 single point, with a search for lower states, in our DFT code, 2 runs (54 to 55 atoms): 14 to 15 s each on one H200.", "HSE06 relaxation, with a search for lower states, in our DFT code, 7 runs (54 to 55 atoms): 10 to 27 s each on one H200.", "HSE06 band edges of the host in our DFT code, 2 runs (6 atoms): 7 to 10 s each on 16 vCPUs (AMD EPYC, Intel Xeon).", "HSE06 relaxation of the host's own cell in our DFT code (6 atoms): 15 s on 8 vCPUs (AMD EPYC).", "DD-RSH-CAM single point, with a search for lower states, in our DFT code, 2 runs (54 to 55 atoms): 21 to 28 s each on one H200.", "DD-RSH-CAM relaxation, with a search for lower states, in our DFT code, 7 runs (54 to 55 atoms): 17 to 39 s each on one H200.", "DD-RSH-CAM band edges of the host in our DFT code, 2 runs (6 atoms): 7 to 14 s each on 16 vCPUs (AMD EPYC, Intel Xeon).", "DD-RSH-CAM relaxation of the host's own cell in our DFT code (6 atoms): 13 s on 8 vCPUs (AMD EPYC).", "HSE06 single point of a reference in our DFT code (4 atoms): 16 s on 8 vCPUs (AMD EPYC).", "r²SCAN+rVV10 single point, with a search for lower states, in our DFT code, 4 runs (54 to 55 atoms): 47 to 135 s each on 8 vCPUs (Intel Xeon).", "r²SCAN+rVV10 single point of a reference in our DFT code (4 atoms): 4 s on 8 vCPUs (AMD EPYC).", "G₀W₀ of the host in our DFT code (6 atoms): 12 s on 16 vCPUs (Intel Xeon).", "G₀W₀ of a doped supercell in our DFT code, 2 runs (55 atoms): 56 to 57 s each on 16 vCPUs (Intel Xeon)."]}